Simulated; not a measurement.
{"step": "Al(C2H5)3* → Al(C2H5)2* + C2H5*", "covered_by": "Cl*, 7 in the cell, or 6.8 a nm²", "face": "IrAl(110)", "about": "Part of a network of reactions for the thermal atomic layer deposition of IrAl on itself. The slab was cut from the crystal at rev-vdW-DF2's lattice (a = 3.006 Å), and is 6.5 Å thick, with its lowest 50% of atoms held and Al and Ir outermost. In rev-vdW-DF2 it had the lowest surface energy, by only 1 to 3%, of 8 endings of 5 low-index faces that aren't polar, each in its smallest cell, at chemical potentials midway between those of the film's equilibria with its two neighbouring solids. In rev-vdW-DF2's tests of this slab with Cl, CO and an adatom, a finer k-mesh than the energies' moved an energy of adsorption by up to 0.04 eV (2.2%), a wider cell (where the site was the same) by 0.02 eV (1.0%), and more held layers by 0.08 eV (4.1%), where the percentages are of those energies' mean size.", "method": "Plane-wave PAW DFT in our DFT code. rev-vdW-DF2 made the structures and vibrations, from starts that learned potentials proposed, and r²SCAN+rVV10, optB88-vdW and RPBE are single points on those structures. optB88-vdW is close kin to rev-vdW-DF2, so their agreement shows little. RPBE has no dispersion, so it binds large fragments too weakly, to the slab and to each other. A star marks what is adsorbed. Energies are electronic, with no zero-point energy unless they say so. PET-MAD ran with D3 dispersion. The slab is Al32Ir32, with its lowest 32 atoms held, in a cell of 1.02 nm² by 27.5 Å, with a dipole correction. Its k-mesh is 2×2 shifted for structures and 3×3 for energies, which are extrapolated from a Gaussian smearing of 0.2 eV. Each energy had a search for lower electronic states. rev-vdW-DF2's also tested for a magnet, and the other methods have spin only where it found one. In a bond or a structure the slab's atoms are marked (s) and the layer's (l), and z is from the slab's highest atom under the layer alone. Atoms count as bonded within 1.22 times the sum of their covalent radii plus 0.1 Å, and hollows of different stacking aren't told apart. Wavenumbers are with the slab held still, so by the reduced mass the stretch of a bond to one of its atoms is too low, by up to about half where that atom is much the lighter. The layer is held still too, so the stretch of a heavy atom's bond to one of its light atoms can be several times too low. The layer's copies are spectators, and whatever the equation names is added to them. Every structure has that same count, which stay whole on the slab but are arranged anew, and its energy is taken against the layer alone, as its own search arranged it, which needn't be the lowest way. What is added can squeeze the spectators into the rest of a small cell, which can cost more than on a wide face at this coverage. Only a metal atom that is added, bare or in a complex, may bond to spectators, and not if one of its ligands is their like. Any other bond to one counts as another species, and so as another step. Whether such a layer would form, or last at a process's temperature, isn't tested here. Each reactant and product is at its lowest found, in a cell of its own with the whole layer. But Al(C2H5)3* was sought by landing the free molecule, so a lower form may lie behind a barrier. A path may pass through such a form, and the values still count from the given one.", "the_layer_alone_in_rev-vdW-DF2": {"copies_by_their_bonds": {"Cl to 1 Al and 1 Ir": 4, "Cl to 2 Al and 1 Ir": 3}}, "search": "The learned potential PET-MAD began 18 scans and 40 guesses with the bonds half made, tried tops in 80 further arrangements of the spectators, and refined the lowest. DFT tried 2 of its lowest paths, and a lower one may exist. Moves between sites, of the spectators too, are taken to be faster than the step.", "known_errors": ["Against 15 barriers of small molecules on Ru, Rh, Ir and NiAl, derived from measurements (three are those of functionals that match molecular beams, one of them RPBE), the mean absolute error was 0.41 eV (46% of the mean size) in rev-vdW-DF2, 0.50 (55%) in r²SCAN+rVV10, 0.35 (39%) in optB88-vdW and 0.16 (18%) in RPBE. On average rev-vdW-DF2 put the 7 from the gas 0.56 eV (77%) too low, the 5 splittings on the surface 0.29 eV (31%) too low and the 3 recombinations 0.28 eV (22%) too high. In rev-vdW-DF2, 29 differences between them of over 0.2 eV (0.87 on average) were 58% off, and 86% had the right sign. So rev-vdW-DF2 missed our pass mark (0.2 eV and 25%, with differences under 50% off and 85% right in sign). RPBE met it. Trends between faces are barely tested. No measured case had a halogen, a precursor or a large ligand, or was on Mo or a silicide.", "In all 26 whole reactions that were checked against tabulated enthalpies (of metal halides, carbonyls and RuO₄), all four methods put the way from the gaseous precursor to the film too far uphill, by a mean 1.6 to 1.9 eV a molecule (47% to 57% of the mean size). Their spread doesn't show this error, and how it's shared among the steps is unknown.", "That check is of clean faces. Among spectators only two values were checked, water's binding among O on Ru and CO's barrier to burning among O on Rh (with 0.44 of a layer, against the measured 0.5), and the mean absolute error was 0.18 eV (20% of the mean size) in rev-vdW-DF2, 0.33 (37%) in r²SCAN+rVV10, 0.18 (21%) in optB88-vdW and 0.27 (30%) in RPBE. These are too few for a pass.", "A lower arrangement may exist. A fragment that is no step's reactant has seldom had such a start.", "Of 161 random states and tops on covered faces, a search twice as long from another seed found one lower by over 0.1 eV for 29 (18%), by 1.12 eV at most, and only a higher one for 25. It found one for 1 of the 2 that had none.", "In 14 random cases with no spin in the narrower cells, VASP's r²SCAN+rVV10 gave the saddles' heights over their two ends within 0.008 eV of this program's on average (1.0% of their mean size), and 0.04 eV at worst."], "outcome": "The top is a saddle that was converged on DFT's forces, with a negative curvature along its mode. DFT relaxations from its two sides gave the structures before and after it. Those could stop at 0.05 eV/Å, so either may be a shelf and no true minimum. The saddle's mode hardly changes the reacting Al–C distance, so it's mainly another motion, such as a turn, a slide or an approach to the slab.", "top_above_the_reactants_eV": {"covered": {"rev-vdW-DF2": 0.34, "r²SCAN+rVV10": 0.39, "optB88-vdW": 0.31, "RPBE": 0.26, "range": "0.13 eV, 40% of their mean size (0.08 eV without RPBE)"}}, "top_above_the_free_molecule_eV": {"covered": {"rev-vdW-DF2": -0.99, "r²SCAN+rVV10": -1.04, "optB88-vdW": -1.17, "RPBE": 0.56, "range": "1.73 eV, 184% of their mean size (0.18 eV without RPBE)", "signs": "differ, but only by RPBE's"}}, "rates": {"about": "By transition-state theory, at kT/h over the highest in free energy of the top and the two sides, with no tunnelling, diffusion or count of equivalent paths. Where two fragments meet, a constant is per site, and is to be multiplied by both coverages. The adsorbate's atoms vibrate harmonically on a rigid slab, with imaginary modes and those under 50 cm⁻¹ raised to that, which understates the entropy of what is loosely bound. They leave out the layer's own vibrations and the entropy of its arrangements. The products apart have no energy here, so no rise to them is counted.", "°C": [200, 300, 400], "forward": {"rev-vdW-DF2_zero_point_change_to_the_top_eV": -0.01, "rev-vdW-DF2_prefactor_over_the_top_at_300_°C_per_s": "2.1e+12", "log10_rate_constant_per_s": {"rev-vdW-DF2": [8.8, 9.4, 9.9], "r²SCAN+rVV10": [8.2, 8.9, 9.4], "optB88-vdW": [9.0, 9.6, 10.0], "RPBE": [9.6, 10.1, 10.4], "range": [1.4, 1.2, 1.0], "range_without_RPBE": [0.8, 0.7, 0.6]}}, "from_the_gas": {"about": "Of an ideal gas that is trapped at every collision, and then either leaves or takes this step, on 15 sites a nm². It assumes a free way to where the path begins, which may be a ready hole in the layer, so the real chance may be orders of magnitude lower.", "collisions_per_site_and_s_at_10_Pa": [7600.0, 6900.0, 6300.0], "log10_chance_per_collision_if_the_way_in_is_free": {"rev-vdW-DF2": [0.0, -0.1, -0.4], "r²SCAN+rVV10": [0.0, 0.0, -0.2], "optB88-vdW": [0.0, 0.0, 0.0], "RPBE": [-14.0, -12.7, -11.8], "range": [14.0, 12.7, 11.8], "range_without_RPBE": [0.0, 0.1, 0.4]}}}, "in_rev-vdW-DF2": {"apart": {"Al(C2H5)3*": "C to 1 Ir; Al to a spectator's Cl"}, "along_the_path": {"before": {"eV_against_the_top_on_the_structures_mesh": -0.34, "parting_Al1–C2_Å": 2.48, "bonded": "C to 1 Ir; Al to a spectator's Cl"}, "top": {"eV_against_the_top_on_the_structures_mesh": 0.0, "parting_Al1–C2_Å": 3.43, "bonded": "C to 1 Ir; Al to a spectator's Cl"}, "after": {"eV_against_the_top_on_the_structures_mesh": -0.47, "parting_Al1–C2_Å": 3.75, "bonded": "C to 1 Ir; Al to a spectator's Cl (×2)"}}, "at_the_top": {"bonds_to_the_slab_Å": {"C2–Ir(s)": [2.18]}, "own_bonds_Å": {"C2–C5": 1.52, "Al1–C9": 1.96, "C9–C12": 1.53, "Al1–C16": 1.96, "C16–C19": 1.54}, "bader_charge_e": 0.64, "bader_charges_e": {"Al1": 2.2, "C2": -0.14, "C5": -0.01, "C9": -0.68, "C12": 0.05, "C16": -0.67, "C19": 0.02}, "work_function_eV": {"the_layer_alone": 5.52, "with_it": 4.75}, "wavenumbers_cm-1": "16i 27 61 64 81 104 119 124 133 149 181 211 224 240 251 265 273 294 457 537 577 613 651 660 906 909 928 934 947 949 955 1010 1018 1141 1171 1185 1205 1215 1219 1348 1364 1369 1386 1387 1399 1434 1439 1446 1447 1453 1458 2879 2891 2914 2919 2929 2930 2932 2955 2970 2983 2991 3002 3003 3021 3025", "to_the_nearest_spectators_Å": ["Al1–Cl(l) 2.23", "H4–Cl(l) 2.51", "H7–Cl(l) 2.73"], "structure_Å": "Al1 0.00 0.00 3.96; C2 -1.87 -1.94 1.83; H3 -1.14 -1.15 2.08; H4 -2.83 -1.60 2.22; C5 -1.47 -3.23 2.52; H6 -1.40 -3.08 3.62; H7 -2.20 -4.03 2.36; H8 -0.48 -3.60 2.20; C9 1.72 -0.01 4.91; H10 1.93 -1.09 5.04; H11 1.41 0.33 5.92; C12 2.98 0.73 4.46; H13 3.31 0.41 3.47; H14 3.82 0.55 5.16; H15 2.82 1.82 4.42; C16 -1.63 -0.48 4.95; H17 -2.39 -0.94 4.31; H18 -1.37 -1.22 5.73; C19 -2.19 0.80 5.61; H20 -1.46 1.30 6.26; H21 -3.08 0.58 6.22; H22 -2.50 1.54 4.85; Ir(s) -2.08 -1.81 -0.34; Cl(l) -0.60 1.29 2.24; Cl(l) -4.77 -0.10 1.68; Cl(l) -1.20 -6.51 1.82"}}, "notes": ["On the clean face's lowest proposed path DFT found no saddle, as it only falls towards the products, so there is no top to compare.", "Al(C2H5)3* is bound differently on the clean face (Al to 1 Al and 2 Ir; C to 1 Ir), so the two faces' values are of unlike states.", "In RPBE the reactant lies above the free molecule at this structure, so barriers and rates from that state mean little there."], "doubts": ["The barrier to getting through the layer from the gas has no estimate here, and may be what limits this step.", "Some of these results are doubtful; see the notes after them."], "notes_on_the_results": {"doubts": ["In rev-vdW-DF2 1 of 7 starts of Al(C2H5)3* didn't stay as they were. The lowest of those became Al(C2H5)2* + C2H5*, 0.98 eV above the given state, which may be short-lived.", "On PET-MAD 21 of 56 starts of Al(C2H5)3* broke up, so it may split where it reaches the slab, as most of those starts put it in a ready hole in the layer. Its state is only the lowest that stayed whole.", "Al(C2H5)3* on the clean face is 0.10 eV higher in rev-vdW-DF2 in the lowest pose found with no bond past the usual limit.", "In rev-vdW-DF2 1 of 5 starts of Al(C2H5)3* on the clean face didn't stay as they were. The lowest of those became Al(C2H5)2* + C2H5*, 0.34 eV below the given state, which may be short-lived.", "On PET-MAD 25 of 112 starts of Al(C2H5)3* on the clean face broke up, so it may split as it lands. Its state is only the lowest that stayed whole."]}, "run_times": ["a search for a fragment's layers with the learned potential PET-MAD (80 atoms): 2,032 s on 16 vCPUs (AMD EPYC).", "anneals by molecular dynamics, and relaxations with a learned potential, and not DFT (71 atoms): 90 s on one shared H100.", "relaxations with a learned potential, and not DFT (71 atoms): 3 s on one shared H100.", "rev-vdW-DF2 relaxation of a slab in our DFT code, 5 runs (71 atoms): 56 to 181 s each on 16 vCPUs (AMD EPYC, Intel Xeon).", "rev-vdW-DF2 single point on a slab in our DFT code, with a search for lower electronic states, 4 runs (71 to 93 atoms): 31 to 336 s each on 16 vCPUs (AMD EPYC, Intel Xeon).", "a search for a fragment's poses with the learned potential PET-MAD (86 atoms): 1,029 s on 16 vCPUs (AMD EPYC).", "a search for a step's saddles with the learned potential PET-MAD, 2 runs (86 to 93 atoms): 466 to 2,060 s each on 16 vCPUs (AMD EPYC, Intel Xeon).", "a search for a fragment's poses among spectators with the learned potential PET-MAD (93 atoms): 814 s on 16 vCPUs (Intel Xeon).", "rev-vdW-DF2 search for a saddle and its ends in our DFT code, with the learned potential PET-MAD choosing the steps (93 atoms): 949 s on 16 vCPUs (Intel Xeon).", "r²SCAN+rVV10 single point on a slab in our DFT code, with a search for lower electronic states, 2 runs (71 to 93 atoms): 157 to 165 s each on 16 vCPUs (Intel Xeon).", "optB88-vdW single point on a slab in our DFT code, with a search for lower electronic states, 2 runs (71 to 93 atoms): 39 to 145 s each on 16 vCPUs (AMD EPYC, Intel Xeon).", "RPBE single point on a slab in our DFT code, with a search for lower electronic states, 2 runs (71 to 93 atoms): 28 to 38 s each on 16 vCPUs (AMD EPYC).", "rev-vdW-DF2 force constants of an adsorbate by finite differences in our DFT code, 4 runs (93 atoms): 393 to 576 s each on 16 vCPUs (AMD EPYC)."]}